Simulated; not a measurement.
{"formula": "Ta5Si", "space_group": "Cmmm", "property": "surface energy and work function", "of": {"face": "(1 1 0)", "terminations": ["Si, with Ta at 0.68 Å beneath it as cut", "Ta, with Ta at 0.75 Å and Ta at 1.43 Å beneath it as cut"]}, "method": {"name": "r²SCAN on a slab", "program": "dft", "known_error": "In our r²SCAN tests, work functions were 0.2 eV too low on average and up to 0.7 (37 faces of 16 crystals), and five elements' mean surface energies within 21% of measurement; compounds' are untested."}, "notes": ["The surface stress is rough: in our test on one face of a metal, it went from 0.8 to 1.9 N/m with the mesh and the thickness.", "The cut breaks 32.6 Ta–Ta (2.82 to 3.25 Å) and 24.5 Ta–Si (2.77 to 3.09 Å) bonds per nm², for the two new faces together.", "The slab's two sides differ, so its energy and stress are their means, and any pair of numbers is in the order of the terminations.", "The slab is bare and stoichiometric. A learned potential (PET-OMat) chose its cut and starting positions, from which r²SCAN relaxed it, with its middle held. A reconstruction may have been missed, and no other thickness was tried.", "The values leave out spin–orbit coupling."], "structure": {"cell": {"a": 4.441, "b": 13.338, "c": 3.486}, "sites": [["Ta", "2a", 0, 0, 0], ["Ta", "4i", 0, 0.3383, 0], ["Ta", "4j", 0, 0.161, 0.5], ["Si", "2c", 0.5, 0, 0.5]], "relaxed_in": "r²SCAN", "starting_structure": "a guess, made by putting other elements into a known structure and scaling its cell", "slab": {"atoms": 24, "thickness_A": 16.9, "surface_cell": {"a": 3.49, "b": 7.03, "gamma": 90.0}}}, "values": {"mean_surface_energy_J_per_m2": 2.57, "work_function_eV": [4.69, 4.03], "mean_tensile_surface_stress_averaged_over_directions_N_per_m": 3.3, "outer_atoms_move_out_from_slab_middle_A": [{"Si": -0.37}, {"Ta": -0.19}]}, "ground_state": {"method": "r²SCAN", "program": "dft", "energy_above_hull_meV_per_atom": 163, "magnetic_order": "none"}, "notes_on_the_results": {"notes": ["Another cut of this face gives 2.46 J/m²."]}, "run_times": {"this_property": ["The learned potential PET-OMat, first guess at the structure, which DFT may not use (6 atoms): 10 s on 4 vCPUs (AMD EPYC).", "The learned potential PET-OMat, screening and relaxations of candidate slabs, 3 runs (at most 112 atoms): from 33 s (1 face) to 2.2 min (13 faces) on 16 vCPUs (AMD EPYC), summing to 3.5 min.", "r²SCAN relaxation in a fixed cell, 5 runs (cell with vacuum): from 14 s (12 atoms, 99 k-points, 5 steps) to 1.9 min (60 atoms, 27 k-points, 6 steps) on 16 vCPUs (AMD EPYC), summing to 5.6 min.", "r²SCAN single point, 10 runs: from 10 s (12 atoms, 208 k-points, cell with vacuum) to 1.7 min (60 atoms, 65 k-points, cell with vacuum) on 16 vCPUs (AMD EPYC), summing to 6.7 min.", "Together these used 4.2 vCPU-hours.", "These runs were for 5 cuts of its faces together."]}}